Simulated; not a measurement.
{"formula": "TaRh3", "space_group": "Pm-3m", "property": "relaxed structure and ground state", "method": {"name": "PBEsol", "program": "VASP 6.6.1", "in_general": "The crystal is relaxed with density functional theory in VASP, a plane-wave PAW code, using PBEsol, a GGA functional, with spin. DFT starts from a learned potential's guess (PET-MAD or PET-OMat) where that lies near the starting structure, and from the starting structure too where the guess goes far. A few collinear magnetic orders are tried wherever a moment survives, and the relaxation keeps the starting symmetry unless such an order lowers it. All this is at 0 K, for perfectly ordered crystals, without zero-point energy, spin–orbit coupling, a Hubbard U or long-range dispersion forces. VASP gives the energies, forces and stresses, and our own optimiser moves the atoms and the cell, with the stress corrected for the finite cutoff."}, "values": {"volume_Å3_per_atom": 14.22, "density_g_per_cm3": 14.29, "formation_energy_eV_per_atom": -0.624, "band_gap_eV": 0.0, "magnetic_order": "none"}, "structure": {"cell": {"a": 3.846}, "sites": [["Ta", "1a", 0, 0, 0], ["Rh", "3c", 0, 0.5, 0.5]], "relaxed_in": "PBEsol", "starting_structure": "a measured one from the Crystallography Open Database", "before_relaxation": {"space_group": "Pm-3m", "cell": {"a": 3.86}, "sites": [["Ta", "1a", 0, 0, 0], ["Rh", "3c", 0, 0.5, 0.5]]}}, "measured": ["Measured at an unlisted temperature: a = 3.860 Å (Transactions of the American Institute of Mining, Metallurgical and Petroleum Engineers 215, 976, 1959; COD 1537859). The relaxed volume is 1.1% smaller."], "notes_on_the_results": {"notes": ["Relaxed TaRh₃: space group Pm-3m, 4 atoms in the primitive cell, 14.22 Å³ per atom, 14.29 g/cm³", "Neighbours: Ta has 12 Rh at 2.72 Å [cuboctahedron]. Rh has 4 Ta at 2.72 Å and 8 Rh at 2.72 Å [cuboctahedron]. The shortest Ta–Ta distance is 3.85 Å.", "Formation energy: −0.624 eV per atom, from bcc Ta (space group Im-3m) and fcc Rh (space group Fm-3m).", "Magnetism: no moments. No lower state came from starting with parallel spins.", "Band gap (PBEsol): none, so it is a metal. The density of states at the Fermi level, averaged over about 0.1 eV, is 0.49 per eV per atom."]}, "run_times": {"this_calculation": ["VASP, PBEsol single point, 3 runs (4 atoms, light settings): from 17 s (500 k-points) to 35 s (500 k-points, spin-polarised) on 16 vCPUs (AMD EPYC), summing to 72 s.", "The learned potential PET-OMat, finite-difference Hessian to precondition DFT's relaxation, 2 runs (4 atoms): 6 to 8 s each on 4 vCPUs (AMD EPYC).", "VASP, PBEsol relaxation, 2 runs (4 atoms, 3 steps): 54 s (2,048 k-points) and 57 s (500 k-points) on 16 vCPUs (AMD EPYC).", "VASP, PBEsol single point with band energies (4 atoms, 686 k-points, bands at 85 k-points): 27 s on 16 vCPUs (AMD EPYC).", "Together these used 57 vCPU-minutes."]}}